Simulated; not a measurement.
{"formula": "Co2Zn", "space_group": "I4/mmm", "property": "electric field gradients and quadrupole couplings", "method": {"name": "r²SCAN", "program": "dft", "known_error": "In our tests on 74 crystals, none a known magnet or with a U, 83 quadrupole couplings lay typically 10% from the measured ones, but small ones can be far off, and in four salts with nearly degenerate d orbitals Fe's Mössbauer splittings were mostly 1.6 to 3 times too large."}, "notes": ["The gradients are for atoms at rest. Vzz is the tensor's principal value of largest size. A coupling is the size of eQVzz/h, for the isotope's tabulated quadrupole moment Q (Stone, IAEA, INDC(NDS)-0833, 2021).", "The gradients are those of the magnetic state, whose order, uneven filling of the orbitals or slight distortion can give a site a gradient or an asymmetry that the structure's symmetry forbids. Where it makes a site's atoms differ, the largest is given. An NQR line leaves out the hyperfine field of that order, which would split it.", "The remaining notes are on the crystal's structure and ground state.", "r²SCAN puts the magnetic metals Cr, Fe and Co too low in energy beside many of their compounds, so one that has been made can seem unstable, most of all where that element is among its competing phases.", "r²SCAN can give a metal moments that are too large, or that the real one lacks, and can choose the wrong order."], "caution": "Some of these results are doubtful; see the notes after them.", "structure": {"cell": {"a": 2.588, "c": 10.355}, "sites": [["Co", "4e", 0, 0, 0.3253], ["Zn", "2a", 0, 0, 0]], "relaxed_in": "r²SCAN", "starting_structure": "a calculated one from the Alexandria database"}, "values": {"sites": {"Co": {"Vzz_1e21_V_per_m2": 1.52, "asymmetry": 0.0, "Vzz_axis": "along c", "isotope": "59Co", "quadrupole_coupling_size_MHz": 15.4, "highest_NQR_line_MHz": 3.31}, "Zn": {"Vzz_1e21_V_per_m2": -1.35, "asymmetry": 0.0, "isotope": "67Zn", "quadrupole_coupling_size_MHz": 3.98, "highest_NQR_line_MHz": 1.19}}}, "ground_state": {"method": "r²SCAN", "program": "dft", "energy_above_hull_meV_per_atom": 50, "magnetic_order": "ferromagnetic"}, "notes_on_the_results": {"notes": ["By Löwdin's projections, Co's d orbitals hold 7.86 electrons, and dxy + dx²−y² − (dxz + dyz)/2 − dz² is 0.00, with z along the axis of Vzz. These counts move charge from anions to cations, so they compare only between sites with like neighbours, and to about 0.03 electron. A positive imbalance makes Vzz more positive, but uneven p orbitals, which aren't counted, often outweigh it.", "At Zn, a coarser mesh of k-points may change the gradient by up to a quarter, or by 0.04 × 10²¹ V/m² where it is small.", "The remaining notes are on the crystal's structure and ground state.", "Learned potentials relaxed some other structures of this formula and put them higher, and DFT didn't calculate them, so one may still be lower."]}, "run_times": {"this_property": ["r²SCAN single point with electric field gradients, 2 runs (3 atoms, spin-polarised): 27 s (11,979 k-points) and 58 s (30,375 k-points) on 16 vCPUs (AMD EPYC).", "r²SCAN single point (3 atoms, 6,400 k-points, spin-polarised): 46 s on 4 vCPUs (AMD EPYC).", "Together these used 26 vCPU-minutes."]}}